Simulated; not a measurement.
{"formula": "BaRuGe", "space_group": "P4/nmm", "property": "plasma frequency and Fermi velocity", "method": {"name": "r²SCAN+rVV10", "program": "The DFT code and BoltzTraP2 26.3.1", "known_error": "In our tests on 28 metals, its plasma frequencies missed the measured ones by 13% in the median and were mostly too high, most of all in the magnets Fe and FeSn, at 1.7 and 2.6 times the measured."}, "notes": ["BoltzTraP2 interpolated the bands from 324 irreducible k-points. The sums over the Fermi surface are at 300 K, without spin–orbit coupling. The plasma frequency is Drude's, unscreened. All electrons are taken to have one mean free path λ, which isn't calculated. Correlations that make electrons heavier are left out."], "values": {"plasma_frequency_eV": 1.25, "rms_fermi_velocity_1e5_m_per_s": 1.88, "resistivity_times_mean_free_path_1e-16_ohm_m2": 66.9, "lowest_plasma_frequency_eV": 1.03, "highest_plasma_frequency_eV": 1.35, "resistivity_times_mean_free_path_along_best_axis_1e-16_ohm_m2": 62.1, "resistivity_times_mean_free_path_along_worst_axis_1e-16_ohm_m2": 79.2}, "structure": {"origin_choice": 2, "cell": {"a": 4.418, "c": 7.763}, "sites": [["Ba", "2c", 0.25, 0.25, 0.3092], ["Ru", "2a", 0.75, 0.25, 0], ["Ge", "2c", 0.25, 0.25, 0.8533]], "relaxed_in": "r²SCAN+rVV10", "starting_structure": "a calculated one from the Open Quantum Materials Database"}, "ground_state": {"method": "r²SCAN+rVV10", "program": "dft", "energy_above_hull_meV_per_atom": 12, "magnetic_order": "none"}, "notes_on_the_results": {"notes": ["The plasma frequency is 1.35 eV in the ab plane and 1.03 along c, with a root mean square of 1.25. On their own k-mesh, these sums have 0.43 states per eV and atom at the Fermi level.", "The resistivity times λ is 62.1 × 10⁻¹⁶ Ω m² in the ab plane and 79.2 along c, with a harmonic mean of 66.9."]}, "run_times": {"this_property": ["r²SCAN+rVV10 single point with band energies (6 atoms, 294 k-points, bands at 60 k-points): 13 s on 4 vCPUs (AMD EPYC).", "r²SCAN+rVV10 single point with band energies, 4 runs (6 atoms, 294 k-points): from 7 s (bands at 147 k-points) to 9 s (bands at 320 k-points) on 16 vCPUs (AMD EPYC), summing to 34 s.", "BoltzTraP2, band interpolation and Boltzmann transport, 3 runs (6 atoms, 6 bands): from 3 s (60 irreducible k-points) to 4 s (147 irreducible k-points) on 4 vCPUs (Intel Xeon), summing to 10 s.", "Together these used 11 vCPU-minutes."]}}